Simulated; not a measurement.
{"formula": "SrYIn", "space_group": "I4/mmm", "property": "optical response and colour of a metal", "method": {"name": "r²SCAN", "program": "dft", "known_error": "In our tests on 21 metals, its reflectance near 633 nm missed the measured one by 4 percentage points in the median, but by 19 to 28 in copper, TiN and AuAl₂, and in an earlier test by 38 in VN."}, "notes": ["The spectrum is that of independent particles, without local fields or spin–orbit coupling. The free electrons' damping isn't calculated, but taken as 0.1 eV. The transitions between bands are smeared by 0.1 eV, and their lifetimes, which would smooth peaks and dips, are left out.", "A reflectance is a flat surface's at normal incidence, and the colour is that of its mirror reflection in daylight. They and ε are means over polarisations. The film is free-standing and has that mean ε, and the sunlight is AM1.5G. The sphere is far smaller than the wavelength, and a value for a range is a mean over photon energy."], "caution": "Some of these results are doubtful; see the notes after them.", "values": {"unscreened_plasma_energy_of_free_electrons_eV": null, "polarisation_of_plasmon_and_onset": "none, as they are those of the mean ε", "lowest_plasmon_eV": null, "interband_onset_eV": null, "reflectance_percent": {"450 nm": 44, "550 nm": 58, "633 nm": 60, "650 nm": 58}, "permittivity_at_633_nm": {"ε1": -4.7, "ε2": 23}, "interband_ε2": {"0.5 eV": 28, "0.75 eV": 20, "1 eV": 22, "1.25 eV": 23, "1.5 eV": 25, "2 eV": 21, "3 eV": 7.5, "5 eV": 3.7}, "plasmonic_quality_−ε1/ε2_at_633_nm": 0.2, "colour_CIELAB": {"L*": 80, "a*": 0, "b*": 13, "C*": 13}, "sunlight_absorbed_by_an_opaque_piece_percent": 48, "daylight_through_a_10_nm_film_percent": 32, "width_of_hyperbolic_range_eV": 0.0, "absorption_of_a_small_sphere_in_water_um2_per_um3": {"400 to 700 nm": 25, "700 to 1350 nm": 4.7}, "mean_interband_ε2_from_800_to_2500_nm": 23}, "structure": {"cell": {"a": 5.196, "c": 15.947}, "sites": [["Sr", "4e", 0, 0, 0.1766], ["Y", "4c", 0, 0.5, 0], ["In", "4e", 0, 0, 0.3874]], "relaxed_in": "r²SCAN", "starting_structure": "a calculated one from the Alexandria database"}, "ground_state": {"method": "r²SCAN", "program": "dft", "energy_above_hull_meV_per_atom": 63, "magnetic_order": "none"}, "notes_on_the_results": {"notes": ["In this method it is a semimetal, whose few free carriers depend on how the Fermi level is smeared. Their plasma energy comes out about 1.2 eV (1.4 across c and 0.6 along c), which is too rough to count as a value, and the plasmon gets none either.", "Up to 8 eV, the mean ε₂ of the transitions between bands has local peaks of 25 at 1.4 eV and 5.1 at 5.8 eV. It is already over 1 at 0.3 eV, the lowest energy that is looked at, so no onset is given.", "At 633 nm, depending on the polarisation, it reflects 59% across c and 62% along c, a contrast of 3 points.", "Between 0.5 and 5 eV, a small sphere of it in water absorbs with its most prominent peak at 4.53 eV, where its cross-section for each volume is 127 μm² per μm³ and ε is −2.2 + 2.5i. The sphere's plasmon needs ε₁ near −3.5 and a small ε₂.", "From 5.10 eV to 5.58 eV, ε₁ is negative for one polarisation and positive for another, and that is the widest of several such stretches. But to count as hyperbolic it has to be larger in size than ε₂ in both, and no such range is 0.05 eV wide. Within that stretch it comes nearest at 5.35 eV, where ε is −1.1 + 4.1i across c and 0.69 + 2.7i along c."]}, "run_times": {"this_property": ["r²SCAN single point with independent-particle optics (6 atoms, 288 k-points, 144-point k-mesh for the optics, 113 bands, k·p interpolation between the k-points): 69 s on 4 vCPUs (Intel Xeon)."]}}